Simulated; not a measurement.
{"formula": "Ti4C3N", "space_group": "Pm-3m", "property": "lattice thermal conductivity", "of": {"temperature_K": 600}, "method": {"name": "the phonons' Boltzmann equation with three-phonon, four-phonon and isotope scattering but none by electrons, and wave-like tunnelling between branches, on forces from r²SCAN", "program": "The DFT code, phono3py 4.13 and FourPhonon 1.3, with our own scripts for the force constants", "known_error": "In our test on six metals, against the lattice's part in published calculations that have the electrons' scattering, three came within 15% and three were about 2 to 4 times too high, and four carbides and nitrides that we checked for their high values were 4 to 9 times too high."}, "notes": ["The conductivity is the ordered model's. Scattering by disorder is left out, so the disordered alloy's may be several times lower, above all where it mixes unlike masses.", "The conductivity is a mean over directions, for the perfect lattice as it is at 0 K, whether or not that survives to this temperature.", "The force constants were fitted to the forces in 62 randomly displaced supercells, without the long-range forces of Born charges, which need a gap.", "In r²SCAN the crystal has no gap, or one of under 0.1 eV. Heat that electrons carry, which is most of a good metal's, is left out, and so is their scattering of phonons. In our test, InAs, InSb and black phosphorus, whose calculated gaps are under 0.1 eV, came within 13% of their measured conductivities. Cu, TiC and θ-TaN came within 15% of the lattice's part in published calculations that have that scattering, but W was 4 times as high. Al was about 2 to 3.5 times as high as published even without it. TiN, HfN, TaC and NbC, which were checked for their high values, were 4 to 9 times as high as published lattice parts.", "The strongest bonds set the cubic forces' share, which says little of a loosely held atom.", "The carriers' medians are weighted by the heat that each mode carries, and that of the free path needn't be the product of the other two. These medians follow whichever modes still carry the heat, so more scattering can raise them.", "Branches are counted from the lowest at each wavevector.", "The phonons' mesh has 1,331 wavevectors, and a listed mode's share of the heat is that of all its equivalent wavevectors together. The modes nearest Γ also stand for the longer waves that the mesh misses, so their shares, and those of the lowest frequencies, depend on the mesh.", "Tunnelling between branches is in the conductivity, and is left out of the shares of the heat and of the medians. Tunnelling isn't calculated again for any figure in grains, with one isotope or without four-phonon scattering.", "The grains' walls are taken to scatter every phonon.", "The heat capacity and the diffusivity too are the vibrations' alone.", "The supercells' electrons are smeared by 0.2 eV, which weakens any anomaly that comes from the Fermi surface.", "Wavevectors q are in the reciprocal axes of the conventional cell."], "structure": {"cell": {"a": 4.301}, "sites": [["Ti", "1a", 0, 0, 0], ["Ti", "3c", 0, 0.5, 0.5], ["C", "3d", 0.5, 0, 0], ["N", "1b", 0.5, 0.5, 0.5]], "relaxed_in": "r²SCAN", "starting_structure": "an ordered model of a disordered alloy, made by putting other elements into a structure from the Materials Project or the Crystallography Open Database and relaxing it with the learned potential PET-OMat"}, "values": {"conductivity_W_per_m_K": 19, "isotopically_pure_conductivity_W_per_m_K": 19, "conductivity_in_100_nm_grains_W_per_m_K": 13, "lattice_thermal_diffusivity_mm2_per_s": 5.0, "isochoric_heat_capacity_MJ_per_m3_K": 3.76, "heat_carriers": {"median_free_path_nm": 28, "median_speed_km_per_s": 5.3, "median_lifetime_ps": 4.9, "percent_of_heat_capacity_that_carries_half_the_heat": 1.6}, "frequency_below_which_heat_is_carried_cm-1": {"50%": 167, "90%": 412}, "percent_of_heat_by_frequency_cm-1": {"0 to 100": 24, "100 to 200": 34, "200 to 300": 22, "300 to 400": 9, "400 to 500": 1, "500 to 600": 3, "600 to 700": 5}, "percent_of_heat_by_branch": {"1": 15, "2": 34, "3": 23, "4": 4, "5": 2, "6": 1, "7 to 24": 21}, "modes_that_carry_the_most_heat": [{"branch": 2, "at": "q = (1/11, 0, 0)", "equivalent_wavevectors": 6, "frequency_cm-1": 44, "speed_km_per_s": 6.2, "lifetime_ps": 49, "percent_of_heat": 4.5}, {"branch": 1, "at": "q = (1/11, 0, 0)", "equivalent_wavevectors": 6, "frequency_cm-1": 44, "speed_km_per_s": 6.2, "lifetime_ps": 49, "percent_of_heat": 4.5}, {"branch": 3, "at": "q = (1/11, 1/11, 0)", "equivalent_wavevectors": 12, "frequency_cm-1": 102, "speed_km_per_s": 9.6, "lifetime_ps": 11, "percent_of_heat": 4.0}, {"branch": 2, "at": "q = (2/11, 1/11, 0)", "equivalent_wavevectors": 24, "frequency_cm-1": 97, "speed_km_per_s": 5.9, "lifetime_ps": 16, "percent_of_heat": 3.5}, {"branch": 3, "at": "q = (1/11, 1/11, 1/11)", "equivalent_wavevectors": 8, "frequency_cm-1": 124, "speed_km_per_s": 9.5, "lifetime_ps": 16, "percent_of_heat": 3.4}, {"branch": 1, "at": "q = (1/11, 1/11, 0)", "equivalent_wavevectors": 12, "frequency_cm-1": 63, "speed_km_per_s": 6.2, "lifetime_ps": 21, "percent_of_heat": 3.3}, {"branch": 3, "at": "q = (1/11, 0, 0)", "equivalent_wavevectors": 6, "frequency_cm-1": 72, "speed_km_per_s": 9.8, "lifetime_ps": 14, "percent_of_heat": 3.2}, {"branch": 3, "at": "q = (2/11, 1/11, 1/11)", "equivalent_wavevectors": 24, "frequency_cm-1": 167, "speed_km_per_s": 8.4, "lifetime_ps": 5.5, "percent_of_heat": 2.3}], "heat_capacity_weighted_anharmonic_linewidth_percent_of_frequency": 1.4, "cubic_forces_at_classical_thermal_displacements_percent_of_harmonic": 13, "four_phonon_percent_of_heat_carrying_phonons_scattering": 6, "tunnelling_percent_of_conductivity": 2}, "ground_state": {"method": "r²SCAN", "program": "dft", "energy_above_hull_meV_per_atom": 0, "magnetic_order": "none"}, "notes_on_the_results": {"notes": ["The conductivity would be 7% higher without four-phonon scattering, and 1% higher in the relaxation-time approximation.", "Our own correction for the longest sound waves, which phono3py's mesh samples poorly, gives 10% of the conductivity.", "A separate calculation of its harmonic spectrum, by frozen waves, found no imaginary mode at its own wavevectors."]}, "run_times": {"this_property": ["Drawing of randomly displaced supercells: 1 s on 4 vCPUs (AMD EPYC).", "r²SCAN single point, 66 runs: from 8 s (24 atoms, 72 k-points) to 47 s (40 atoms, 128 k-points) on 16 vCPUs (AMD EPYC), summing to 19 min.", "phono3py and FourPhonon, phonon Boltzmann transport with three-phonon scattering and randomly sampled four-phonon processes, after a fit of force constants to given forces (8 atoms, 1,331 three-phonon q-points): 55 s on 16 vCPUs (AMD EPYC).", "Together these used 5.4 vCPU-hours."]}}